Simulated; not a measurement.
{"property": "binding energies and charge levels of a defect pair", "host": "monoclinic ZrO₂", "formula": "ZrO2", "space_group": "P2_1/c", "defect": "C on a site of O next to an interstitial F", "symbol": "C_O–F_i", "method": "The defects' values and the gaps are calculated by DFT, and not measured. The main ones are the hybrid HSE06's, with PBE0's and r²SCAN's beside them where those were obtained. The program is the DFT code, a plane-wave PAW code, at 420 eV, with one mean-value k-point in each supercell. In every functional the cell is held at r²SCAN's lattice, and the host's sites and the distances between them are r²SCAN's. At each charge r²SCAN relaxed many starts in the small cell (sites, bonds made or broken, spins and random moves), and the best of those in the main cell. HSE06 then relaxed the best few at the charges that might be stable, with further starts where a carrier might settle on one atom. PBE0, whose gap is wider, relaxed HSE06's lowest states again. Charged cells have Kumagai and Oba's correction (Phys. Rev. B 89, 195205), by our own code, with the static permittivity. Band edges are the perfect crystal's in the same functional, a hybrid's from a coarse mesh plus r²SCAN's change to a fine one, and they aren't shifted to the measured gap. As a check of the size, r²SCAN's lowest structures were relaxed again in the large cell. There is no spin–orbit coupling, dispersion term or vibrational energy. Each run's spin is collinear and fixed. Open shells with no net spin were tried only on dangling bonds in a covalent crystal, or where some moments had turned over by themselves. Holes on separate anions were mostly tried only with parallel spins, so their net spin is undecided.", "known_error": "Against 60 measured levels of pairs, most of them in Si and none a deep one in an oxide, this method's HSE06 missed by 0.09 eV on average and by at most 0.42, so close levels or spins may be in the wrong order, and 14 of the 60 came out metastable or at or beyond a band's edge. Against 18 measured binding energies HSE06 missed by 0.21 eV on average and by at most 0.74, nearly always binding too strongly. Other functionals' values weren't checked against measurements. Levels in wide-gap oxides and nitrides are probably less sure, since they move with the share of exact exchange. The large cell moved about 95% of r²SCAN's levels and bindings by 0.09 eV or less, though it tends to move a layered host's further. Searching 61 defects again, with three times the random moves, found a lower state in HSE06 for 5 of them, by 0.2 to 0.5 eV, and at 7 of 183 stable charges.", "definitions": "The two parts are nearest neighbours of their kinds of site, and an interstitial lies beside its partner or on an atom beside it. A binding energy is the separate parts' energy less the pair's, so it's positive where they attract. At a fixed charge the parts share it in the cheapest way that their counted states allow, which may leave a hole (h⁺) or an electron (e⁻) to the crystal. At a given Fermi level each has its own stable charge, and electrons come and go at that level. A neutral defect is the lowest of its neutral state and its charged ones with their carriers given to the crystal, at the band's edge or self-trapped. Each charge has the lowest sites, shape and spin that were found for it, so a level may join states on unlike sites. Levels are thermodynamic. Stable charges, structures and unlabelled values are HSE06's. A level at or just beyond an edge is of a localised state, and may lie inside the real gap, above all where HSE06's is too narrow. Another functional's values are for the same charges, from its own valence band, and may lie outside its own gap. They're left out where no such state was obtained in it, or its lowest isn't counted. A state isn't counted if a carrier has over 30% of its weight spread on the far half of the atoms, so shallow, hydrogen-like levels are missing, and such a donor or acceptor shows as charged across the gap. Nor is one in which the host breaks down at an extreme charge, by joining its anions with more holes than the parts bring or by further atoms leaving their sites, though most that have a milder charge's shape do count, as do most pairs with v_O at +2. Such states weren't searched in full. A state's energy is its cell's less the perfect cell's, with its electrons exchanged at the valence band's top and no reservoir for its atoms. Its nearest atoms are in Å from its middle. An atom's moment is the spin in its share of the cell, which can be a neighbour's dangling bond's. A small v is a vacancy.", "notes_with_values_in_HSE06_unless_they_name_another_method": ["Some of these results are doubtful; see the notes after them."], "band_gap_eV": {"HSE06": 5.21, "PBE0": 5.97, "r2SCAN": 4.16}, "binding_energies": {"at_fixed_charge": [{"reaction": "C_O(+5) + F_i(-1) → C_O–F_i(+4)", "doubt": "Undecided, since in HSE06 it would move by +0.3 eV with the rearranged states that aren't counted.", "binding_eV": {"HSE06": 2.47, "PBE0": 2.48, "r2SCAN": 2.52, "r2SCAN_in_the_large_cell": 2.43}}, {"reaction": "C_O(+4) + F_i(-1) → C_O–F_i(+3)", "binding_eV": {"HSE06": 2.42, "PBE0": 2.41, "r2SCAN": 2.24}}, {"reaction": "C_O(+3) + F_i(-1) → C_O–F_i(+2)", "binding_eV": {"HSE06": 2.03, "PBE0": 2.0, "r2SCAN": 1.85, "r2SCAN_in_the_large_cell": 1.88}}, {"reaction": "C_O(+1) + F_i(-1) → C_O–F_i(0)", "binding_eV": {"HSE06": 1.89, "PBE0": 1.89, "r2SCAN": 1.81, "r2SCAN_in_the_large_cell": 1.81}}, {"reaction": "C_O(0) + F_i(-1) → C_O–F_i(-1)", "binding_eV": {"HSE06": 1.55, "PBE0": 1.54, "r2SCAN": 1.42, "r2SCAN_in_the_large_cell": 1.41}}, {"reaction": "C_O(-2) + F_i(-1) → C_O–F_i(-3)", "binding_eV": {"HSE06": -0.15, "PBE0": -0.15, "r2SCAN": -0.15, "r2SCAN_in_the_large_cell": -0.18}}], "by_fermi_level_in_HSE06": [{"fermi_level": "the host's own trapped hole's", "reaction": "C_O(+6) + F_i(+1) + 3 e⁻ → C_O–F_i(+4)", "doubt": "Undecided, since in HSE06 it would move by +2.5 eV with the rearranged states that aren't counted.", "binding_eV": {"HSE06": -1.87}}, {"fermi_level": "mid-gap", "reaction": "C_O(+3) + F_i(-1) → C_O–F_i(+3) + e⁻", "binding_eV": {"HSE06": 2.41}}, {"fermi_level": "the conduction band's bottom", "reaction": "C_O(-2) + F_i(-1) → C_O–F_i(-3)", "binding_eV": {"HSE06": -0.15}}], "between_neutral_defects_in_HSE06": {"binding_eV": {"HSE06": 3.59}, "with_their_carriers_in_the_crystal": []}}, "stable_charges_in_HSE06": [4, 3, 2, 0, -1, -3], "charge_transition_levels": [{"transition": "(+4/+3)", "above_valence_band_eV": {"HSE06": 1.96, "PBE0": 2.35, "r2SCAN": 1.3}, "below_conduction_band_in_HSE06_eV": 3.25}, {"transition": "(+3/+2)", "above_valence_band_eV": {"HSE06": 2.98, "PBE0": 3.36, "r2SCAN": 2.18}, "below_conduction_band_in_HSE06_eV": 2.23}, {"transition": "(+2/0)", "above_valence_band_eV": {"HSE06": 3.03, "PBE0": 3.41, "r2SCAN": 2.19, "r2SCAN_in_the_large_cell": 2.2}, "below_conduction_band_in_HSE06_eV": 2.18}, {"transition": "(0/-1)", "above_valence_band_eV": {"HSE06": 3.35, "PBE0": 3.75, "r2SCAN": 2.84, "r2SCAN_in_the_large_cell": 2.86}, "below_conduction_band_in_HSE06_eV": 1.86}, {"transition": "(-1/-3)", "above_valence_band_eV": {"HSE06": 3.76, "PBE0": 4.14, "r2SCAN": 2.9, "r2SCAN_in_the_large_cell": 2.92}, "below_conduction_band_in_HSE06_eV": 1.45}], "levels_of_metastable_charges_between": [{"transition": "(+2/+1)", "above_valence_band_eV": {"HSE06": 3.26, "r2SCAN": 2.5}, "below_conduction_band_in_HSE06_eV": 1.94}, {"transition": "(+1/0)", "above_valence_band_eV": {"HSE06": 2.79, "r2SCAN": 1.89}, "below_conduction_band_in_HSE06_eV": 2.41}, {"transition": "(-1/-2)", "above_valence_band_eV": {"HSE06": 4.6, "r2SCAN": 3.55}, "below_conduction_band_in_HSE06_eV": 0.61}, {"transition": "(-2/-3)", "above_valence_band_eV": {"HSE06": 2.91, "r2SCAN": 2.25}, "below_conduction_band_in_HSE06_eV": 2.3}], "parts_alone": {"C_O": {"stable_charges_in_HSE06": [6, 4, 3, -2], "charge_transition_levels": [{"transition": "(+6/+4)", "above_valence_band_eV": {"HSE06": 2.47, "PBE0": 2.84, "r2SCAN": 1.6, "r2SCAN_in_the_large_cell": 1.63}, "below_conduction_band_in_HSE06_eV": 2.73}, {"transition": "(+4/+3)", "above_valence_band_eV": {"HSE06": 2.59, "PBE0": 2.96, "r2SCAN": 1.79, "r2SCAN_in_the_large_cell": 1.76}, "below_conduction_band_in_HSE06_eV": 2.61}, {"transition": "(+3/-2)", "above_valence_band_eV": {"HSE06": 2.95, "PBE0": 3.34, "r2SCAN": 2.2, "r2SCAN_in_the_large_cell": 2.21}, "below_conduction_band_in_HSE06_eV": 2.26}], "levels_of_metastable_charges_between": [{"transition": "(+6/+5)", "above_valence_band_eV": {"HSE06": 3.04, "PBE0": 3.4, "r2SCAN": 2.19, "r2SCAN_in_the_large_cell": 2.17}, "below_conduction_band_in_HSE06_eV": 2.17}, {"transition": "(+5/+4)", "above_valence_band_eV": {"HSE06": 1.91, "PBE0": 2.28, "r2SCAN": 1.02, "r2SCAN_in_the_large_cell": 1.08}, "below_conduction_band_in_HSE06_eV": 3.3}, {"transition": "(+3/+2)", "above_valence_band_eV": {"HSE06": 3.04, "PBE0": 3.44, "r2SCAN": 2.27, "r2SCAN_in_the_large_cell": 2.24}, "below_conduction_band_in_HSE06_eV": 2.17}, {"transition": "(+2/+1)", "above_valence_band_eV": {"HSE06": 2.88, "PBE0": 3.27, "r2SCAN": 2.08, "r2SCAN_in_the_large_cell": 2.09}, "below_conduction_band_in_HSE06_eV": 2.32}, {"transition": "(+1/0)", "above_valence_band_eV": {"HSE06": 3.0, "PBE0": 3.4, "r2SCAN": 2.45, "r2SCAN_in_the_large_cell": 2.46}, "below_conduction_band_in_HSE06_eV": 2.2}, {"transition": "(0/-1)", "above_valence_band_eV": {"HSE06": 3.06, "PBE0": 3.43, "r2SCAN": 2.12, "r2SCAN_in_the_large_cell": 2.12}, "below_conduction_band_in_HSE06_eV": 2.15}, {"transition": "(-1/-2)", "above_valence_band_eV": {"HSE06": 2.76, "PBE0": 3.15, "r2SCAN": 2.1, "r2SCAN_in_the_large_cell": 2.12}, "below_conduction_band_in_HSE06_eV": 2.45}]}, "F_i": {"stable_charges_in_HSE06": [1, 0, -1], "charge_transition_levels": [{"transition": "(+1/0)", "above_valence_band_eV": {"HSE06": 0.52, "PBE0": 0.9, "r2SCAN": -0.06, "r2SCAN_in_the_large_cell": -0.05}, "below_conduction_band_in_HSE06_eV": 4.69}, {"transition": "(0/-1)", "above_valence_band_eV": {"HSE06": 1.3, "PBE0": 1.68, "r2SCAN": 0.65, "r2SCAN_in_the_large_cell": 0.66}, "below_conduction_band_in_HSE06_eV": 3.91}]}}, "states": [{"method": "HSE06", "charge": 4, "stable_for_fermi_levels_eV": [0.0, 1.96], "net_spin_μB": 1, "structure": "One F lies 0.75 Å from a 3-fold site of O, with 3 Zr at 2.24 to 2.35 Å, 1 C at 2.37 Å and 8 O at 2.46 to 2.85 Å. One C lies between the sites, with 3 O at 1.34 to 1.39 Å and 2 Zr at 2.52 to 2.53 Å. Those two atoms are 2.37 Å apart. Of the host's other atoms, these have drawn apart: Zr–O from 2.16 to 3.11 Å. Its largest moments, in μB, are 0.48 on C and 0.11 on O.", "energy_eV": {"HSE06": -497.16}, "of_which_Kumagai_Oba_correction_eV": 1.405, "nearest_atoms": ["F -0.78 0.74 0.49", "C 0.78 -0.74 -0.49", "O 0.41 -1.67 0.40", "O 0.11 -0.70 -1.66", "O 2.12 -0.45 -0.67", "Zr -1.76 -1.24 0.84", "Zr 1.37 1.51 0.50", "Zr -1.23 1.11 -1.78", "O -2.67 -0.17 -0.81", "Zr 1.97 -1.88 -2.39", "O 0.23 3.01 1.10", "O -0.79 -0.67 2.65", "O -2.24 2.55 -0.64", "O 0.57 1.97 -1.45", "O 2.04 -0.03 1.86", "O -3.17 -0.10 1.81", "O 0.75 -3.35 -1.66", "O -2.65 2.44 2.02"]}, {"method": "HSE06", "charge": 3, "stable_for_fermi_levels_eV": [1.96, 2.98], "net_spin_μB": 0, "structure": "One C lies between the sites, with 2 O at 1.28 to 1.31 Å and 3 Zr at 2.24 to 2.77 Å. One F lies 0.81 Å from a 3-fold site of O, with 3 Zr at 2.15 to 2.38 Å, 5 O at 2.48 to 2.72 Å and 1 C at 2.56 Å. Those two atoms are 2.56 Å apart. Of the host's other atoms, these have drawn apart: Zr–O from 2.26 to 3.15 Å.", "energy_eV": {"HSE06": -495.198}, "of_which_Kumagai_Oba_correction_eV": 0.883, "nearest_atoms": ["C 0.24 -1.21 -0.33", "F -0.24 1.21 0.33", "O -0.29 -2.23 -0.90", "O 1.37 -1.46 0.29", "Zr 1.33 2.19 -0.77", "Zr -1.82 -0.35 -0.19", "O -0.92 -1.08 1.63", "Zr 0.82 0.01 2.08", "O -0.39 1.39 2.80", "O -0.35 3.33 -1.11", "O 2.26 1.01 0.90", "Zr 1.48 -3.44 -0.84", "O -2.79 1.06 0.98", "O 2.43 -1.66 -1.97", "O 0.46 1.30 -2.47", "O -2.33 1.03 -1.65"], "next_state_found": {"method": "HSE06", "higher_by_eV": {"HSE06": 0.22}, "net_spin_μB": 0, "structure": "One F lies 0.74 Å from a 3-fold site of O, with 3 Zr at 2.20 to 2.36 Å and 6 O at 2.29 to 2.66 Å. One C lies between the sites, with 2 O at 1.23 to 1.35 Å and 2 Zr at 2.16 to 2.77 Å. One O lies between the sites, with 1 C at 1.23 Å, 3 O at 2.21 to 2.61 Å, 2 Zr at 2.25 to 2.66 Å and 1 F at 2.29 Å. A 3-fold site of O is empty, 3.46 Å from the F, 1.38 Å from the C and 1.77 Å from the O."}}, {"method": "HSE06", "charge": 2, "stable_for_fermi_levels_eV": [2.98, 3.03], "net_spin_μB": 1, "structure": "One C lies between the sites, with 2 O at 1.38 to 1.41 Å and 3 Zr at 2.28 to 2.76 Å. One F lies 0.96 Å from a 3-fold site of O, with 3 Zr at 2.15 to 2.45 Å, 4 O at 2.44 to 2.64 Å and 1 C at 2.58 Å. Those two atoms are 2.58 Å apart. Of the host's other atoms, these have drawn apart: Zr–O from 2.26 to 3.06 Å. Its largest moments, in μB, are 0.56 on C.", "energy_eV": {"HSE06": -492.218}, "of_which_Kumagai_Oba_correction_eV": 0.43, "nearest_atoms": ["C 0.41 -1.13 -0.46", "F -0.41 1.13 0.46", "O -0.37 -2.21 -0.86", "O 1.41 -1.64 0.39", "Zr 1.21 1.97 -0.68", "Zr -1.78 -0.59 -0.12", "O -0.47 1.16 2.90", "Zr 0.74 -0.24 2.14", "O -0.44 3.16 -1.04", "O -2.88 0.83 1.06", "O 2.39 -1.86 -1.92", "Zr 1.32 -3.55 -0.72", "O -0.99 -1.29 1.74", "O 2.15 0.83 0.99", "O -2.39 0.82 -1.57", "Zr -2.13 2.33 2.46", "O -0.92 3.80 1.69"], "next_state_found": {"method": "HSE06", "higher_by_eV": {"HSE06": 0.19}, "net_spin_μB": 1, "structure": "One O lies between the sites, with 1 C at 1.29 Å, 3 Zr at 2.10 to 2.83 Å, 1 F at 2.24 Å and 3 O at 2.25 to 2.65 Å. One C lies between the sites, with 2 O at 1.29 to 1.42 Å and 3 Zr at 2.17 to 2.86 Å. One F lies 0.82 Å from a 3-fold site of O, with 7 O at 2.24 to 2.90 Å and 3 Zr at 2.25 to 2.36 Å. A 3-fold site of O is empty, 1.75 Å from the O, 1.12 Å from the C and 3.41 Å from the F. Its largest moments, in μB, are 0.49 on C, 0.12 on O and 0.12 on Zr."}}, {"method": "HSE06", "charge": 1, "stable_for_fermi_levels_eV": null, "net_spin_μB": 0, "structure": "One C lies between the sites, with 2 O at 1.47 to 1.48 Å and 4 Zr at 2.32 to 2.82 Å. One F lies between the sites, with 4 Zr at 2.15 to 2.76 Å, 4 O at 2.43 to 2.75 Å and 1 C at 2.58 Å. A 3-fold site of O is empty, 1.48 Å from the C and 1.10 Å from the F. Those two atoms are 2.58 Å apart.", "energy_eV": {"HSE06": -488.954}, "of_which_Kumagai_Oba_correction_eV": 0.14}, {"method": "HSE06", "charge": 0, "stable_for_fermi_levels_eV": [3.03, 3.35], "net_spin_μB": 1, "structure": "One C lies on a 3-fold site of O, with 1 O at 1.34 Å and 3 Zr at 2.14 to 2.22 Å. One O lies between the sites, with 1 C at 1.34 Å, 3 Zr at 2.20 to 2.59 Å, 1 F at 2.39 Å and 5 O at 2.69 to 2.82 Å. One F lies 0.72 Å from a 3-fold site of O, with 3 Zr at 2.18 to 2.59 Å and 6 O at 2.39 to 2.80 Å. Its largest moments, in μB, are 0.53 on C and 0.19 on O.", "energy_eV": {"HSE06": -486.16}, "of_which_Kumagai_Oba_correction_eV": 0, "nearest_atoms": ["C -0.31 -0.30 1.49", "O -0.12 -0.54 0.18", "F 0.44 0.84 -1.68", "Zr -2.03 -1.56 1.22", "Zr 1.07 1.19 0.81", "Zr 1.38 -1.12 -1.85", "Zr -1.61 1.61 -1.44", "Zr 0.46 -1.06 3.43", "O -0.43 3.17 -2.12", "O 0.66 -0.49 -3.81", "O 2.49 0.02 -0.25", "O 2.15 0.08 2.42", "O -2.73 0.01 -0.20", "O -1.25 -2.20 3.15", "O -0.86 -3.13 0.55", "O -0.73 2.21 0.39", "O 2.08 2.74 -0.45", "O -0.37 -2.13 -2.11", "O -0.72 0.42 4.18", "O 2.94 0.06 -2.83", "O -2.19 0.08 -2.80", "O -3.13 0.05 2.46"], "next_state_found": {"method": "HSE06", "higher_by_eV": {"HSE06": 0.15}, "net_spin_μB": 1, "structure": "One F lies 0.76 Å from a 3-fold site of O, with 3 Zr at 2.18 to 2.44 Å, 5 O at 2.50 to 2.72 Å and 1 C at 2.54 Å. One C lies between the sites, with 1 O at 1.41 Å and 3 Zr at 2.22 to 2.57 Å. Those two atoms are 2.54 Å apart. Its largest moments, in μB, are 0.64 on C and 0.12 on O."}}, {"method": "HSE06", "charge": -1, "stable_for_fermi_levels_eV": [3.35, 3.76], "net_spin_μB": 0, "structure": "One O lies between the sites, with 1 C at 1.43 Å, 3 Zr at 2.10 to 2.20 Å, 1 F at 2.28 Å and 2 O at 2.34 to 2.45 Å. One C lies on a 4-fold site of O, with 1 O at 1.43 Å and 4 Zr at 2.16 to 2.28 Å. One F lies 0.96 Å from a 3-fold site of O, with 3 Zr at 2.17 to 2.73 Å and 6 O at 2.28 to 2.79 Å.", "energy_eV": {"HSE06": -482.814}, "of_which_Kumagai_Oba_correction_eV": 0.008, "nearest_atoms": ["O 0.41 -0.60 -0.37", "C 1.21 0.18 0.53", "F -1.62 0.42 -0.16", "Zr 0.23 1.36 -1.11", "Zr 2.41 -1.37 -0.62", "Zr -0.19 -0.96 1.72", "Zr 1.97 1.64 1.94", "Zr -2.78 -1.36 -0.63", "O 0.98 -2.72 0.44", "O 1.87 0.18 -2.17", "O -3.93 0.19 0.64", "O -1.42 2.57 -1.50", "O -1.46 0.48 2.42", "O -3.43 0.13 -2.03", "O 0.88 2.89 0.32", "O -1.92 -2.01 1.17", "O 0.92 0.13 3.31", "O 1.32 -2.42 -2.29", "O -0.63 0.49 -2.85", "Zr -3.10 1.67 1.99", "O -1.46 -2.74 -1.37"], "next_state_found": {"method": "HSE06", "higher_by_eV": {"HSE06": 0.32}, "net_spin_μB": 0, "structure": "One O lies between the sites, with 1 C at 1.40 Å, 4 Zr at 2.29 to 2.81 Å, 1 F at 2.36 Å and 5 O at 2.63 to 2.81 Å. One C lies 0.31 Å from a 3-fold site of O, with 1 O at 1.40 Å and 3 Zr at 2.06 to 2.14 Å. One F lies 0.92 Å from a 3-fold site of O, with 3 Zr at 2.17 to 2.80 Å and 6 O at 2.36 to 2.79 Å."}}, {"method": "HSE06", "charge": -2, "stable_for_fermi_levels_eV": null, "net_spin_μB": 1, "structure": "One F lies between the sites, with 3 Zr at 2.13 to 2.60 Å and 6 O at 2.29 to 2.67 Å. One C lies on a 4-fold site of O, with 4 Zr at 2.17 to 2.30 Å and 5 O at 2.69 to 2.81 Å. Those two atoms are 3.16 Å apart. Its largest moments, in μB, are 0.69 on C.", "energy_eV": {"HSE06": -478.212}, "of_which_Kumagai_Oba_correction_eV": 0.169}, {"method": "HSE06", "charge": -3, "stable_for_fermi_levels_eV": [3.76, 5.21], "net_spin_μB": 0, "structure": "One F lies between the sites, with 3 Zr at 2.15 to 2.57 Å and 6 O at 2.29 to 2.69 Å. One C lies on a 4-fold site of O, with 4 Zr at 2.12 to 2.18 Å and 3 O at 2.66 to 2.74 Å. Those two atoms are 3.23 Å apart.", "energy_eV": {"HSE06": -475.3}, "of_which_Kumagai_Oba_correction_eV": 0.47, "nearest_atoms": ["F 1.51 -0.54 0.20", "C -1.51 0.54 -0.20", "Zr -0.82 -0.86 1.23", "Zr -3.07 1.60 0.79", "Zr 2.40 -0.50 -1.76", "Zr -0.50 2.05 -1.40", "Zr -2.63 -0.49 -1.76", "Zr 1.92 1.58 0.77", "O 0.58 0.59 1.97", "O 1.41 1.27 -1.31", "O 3.22 -2.07 -0.43", "O 0.20 -2.60 0.56", "O 3.68 0.57 -0.17", "O -4.00 0.92 -1.05", "O 0.73 -1.65 -2.13", "O -1.11 0.60 -2.90", "O -2.08 -2.13 -0.45", "O 2.69 -2.08 2.22", "O -2.06 0.60 2.54", "O -2.04 3.30 -0.40", "Zr 4.25 -0.96 1.22", "O 3.14 0.56 2.46"], "next_state_found": {"method": "HSE06", "higher_by_eV": {"HSE06": 0.07}, "net_spin_μB": 0, "structure": "One F lies between the sites, with 3 Zr at 2.15 to 2.46 Å and 6 O at 2.27 to 2.62 Å. One C lies on a 4-fold site of O, with 4 Zr at 2.12 to 2.17 Å and 3 O at 2.64 to 2.73 Å. Those two atoms are 4.04 Å apart."}}], "search": {"charges_tried": [-5, -4, -3, -2, -1, 0, 1, 2, 3, 4, 5], "r2SCAN_relaxations_in_the_small_cell": 735, "r2SCAN_relaxations_in_the_main_cell": 77, "HSE06_relaxations": 31}, "host_crystal": {"lattice": "relaxed in r²SCAN", "primitive_cell_Å": ["5.1540 0.0000 -0.0098", "0.0000 5.2256 0.0000", "-0.8618 0.0000 5.2606"], "atoms_Å": ["Zr 0.9036 0.2201 1.5249", "Zr 3.3885 5.0055 3.7259", "Zr 3.8195 2.8328 1.0956", "Zr 0.4727 2.3927 4.1552", "O -0.1904 3.8812 2.7459", "O 4.4826 1.3444 2.5049", "O 4.0516 1.2684 5.1352", "O 0.2405 3.9572 0.1156", "O 1.6574 0.8734 3.4432", "O 2.6348 4.3522 1.8076", "O 2.2039 3.4861 4.4379", "O 2.0883 1.7394 0.8129"], "static_permittivity_in_r2SCAN_xx_yy_zz": [22.5, 21.0, 16.8], "supercells": {"small": {"atoms": 72, "nearest_image_Å": 9.6}, "main": {"atoms": 144, "nearest_image_Å": 12.5, "matrix": [[-1, -2, -1], [1, -2, 1], [-2, 1, 1]], "k_point": [0.23, -0.23, 0.208]}, "large": {"atoms": 288, "nearest_image_Å": 16}}}, "notes_on_the_results": {"notes_with_values_in_HSE06_unless_they_name_another_method": ["C_O–F_i(+4) is metastable: in r²SCAN the same atoms are 1.21 eV lower as another defect, which isn't counted and wasn't itself searched. There: One F lies 0.34 Å from a 3-fold site of O, with 3 Zr at 2.19 to 2.27 Å and 7 O at 2.52 to 2.76 Å. One C lies between the sites, with 3 O at 1.33 to 1.36 Å and 2 Zr at 2.26 to 2.74 Å. Those two atoms are 2.89 Å apart. Of the host's other atoms, these have drawn apart: Zr–O from 2.16 to 2.91 Å. Its largest moments, in μB, are 0.41 on C, 0.18 on Zr and 0.11 on O.", "C_O–F_i(+4) is metastable: in HSE06 the same atoms are 0.34 eV lower as another defect, which isn't counted and wasn't itself searched. There: One C lies between the sites, with 3 O at 1.33 to 1.35 Å and 3 Zr at 2.32 to 2.59 Å. One F lies 0.48 Å from a 3-fold site of O, with 3 Zr at 2.17 to 2.41 Å, 1 C at 2.46 Å and 6 O at 2.56 to 2.76 Å. Those two atoms are 2.46 Å apart. Its largest moments, in μB, are 0.44 on C, 0.15 on O, 0.11 on Zr and 0.10 on O.", "C_O–F_i(+3) is metastable: in r²SCAN the same atoms are 1.69 eV lower as another defect, which isn't counted and wasn't itself searched. There: One F lies on a 3-fold site of O, with 3 Zr at 2.16 to 2.34 Å, 5 O at 2.55 to 2.73 Å and 1 C at 2.57 Å. One C lies between the sites, with 2 O at 1.30 to 1.32 Å and 2 Zr at 2.38 to 2.65 Å. Those two atoms are 2.57 Å apart.", "C_O–F_i(+2) is metastable: in r²SCAN the same atoms are 1.00 eV lower as another defect, which isn't counted and wasn't itself searched. There: One F lies 0.36 Å from a 3-fold site of O, with 3 Zr at 2.17 to 2.31 Å, 5 O at 2.52 to 2.76 Å and 1 C at 2.63 Å. One C lies between the sites, with 2 O at 1.39 to 1.42 Å and 3 Zr at 2.32 to 2.68 Å. Those two atoms are 2.63 Å apart. Its largest moments, in μB, are 0.54 on C.", "C_O–F_i(0) is metastable: in r²SCAN the same atoms are 0.13 eV lower as another defect, which isn't counted and wasn't itself searched. There: One F lies 0.41 Å from a 3-fold site of O, with 3 Zr at 2.18 to 2.27 Å, 5 O at 2.48 to 2.72 Å and 1 C at 2.66 Å. One C lies 0.86 Å from a 3-fold site of O, with 1 O at 1.41 Å and 3 Zr at 2.21 to 2.57 Å. Those two atoms are 2.66 Å apart. Its largest moments, in μB, are 0.58 on C and 0.13 on O.", "C_O–F_i(0) has more of the host's atoms off their sites than at -3, so its further carriers may be held by the rearranged host as much as by the defect.", "C_O–F_i(-1) is metastable: in r²SCAN the same atoms are 0.46 eV lower as another defect, which isn't counted and wasn't itself searched. There: One F lies on a 3-fold site of O, with 3 Zr at 2.10 to 2.37 Å, 1 O at 2.56 Å and 1 C at 2.58 Å. One O lies between the sites, with 1 C at 1.39 Å, 3 Zr at 2.15 to 2.32 Å and 5 O at 2.42 to 2.77 Å. One C lies on a 4-fold site of O, with 1 O at 1.39 Å and 4 Zr at 2.09 to 2.26 Å.", "C_O–F_i(-1) has more of the host's atoms off their sites than at -3, so its further carriers may be held by the rearranged host as much as by the defect.", "In HSE06, for Fermi levels from 0.00 to 2.49 eV, the atoms of C_O–F_i are lowest at the charge +5, by up to 3.08 eV, with an atom on or near another's site. That is taken as another defect and isn't counted, so the charges that are given as stable there are only metastable. There: One F lies 0.52 Å from a 3-fold site of O, with 3 Zr at 2.21 to 2.33 Å, 1 C at 2.28 Å and 7 O at 2.52 to 2.72 Å. One C lies between the sites, with 3 O at 1.27 to 1.30 Å and 2 Zr at 2.51 to 2.87 Å. Those two atoms are 2.28 Å apart. Of the host's other atoms, these have drawn apart: Zr–O from 2.16 to 3.09 Å and O–Zr from 2.17 to 3.12 Å.", "In HSE06, for Fermi levels from 2.93 to 3.24 eV, the atoms of C_O–F_i are lowest at the charge +1, by up to 0.21 eV, with an atom on or near another's site. That is taken as another defect and isn't counted, so the charges that are given as stable there are only metastable. There: One C lies 0.65 Å from a 3-fold site of O, with 1 O at 1.28 Å and 3 Zr at 2.19 to 2.62 Å. One F lies 0.33 Å from a 3-fold site of O, with 3 Zr at 2.18 to 2.39 Å and 5 O at 2.45 to 2.65 Å. Those two atoms are 3.12 Å apart. Of the host's other atoms, these have drawn apart: Zr–O from 2.16 to 2.97 Å.", "In r²SCAN, at some Fermi levels, the atoms of C_O–F_i are lower as another defect of charge +3, which isn't counted. There: One F lies on a 3-fold site of O, with 3 Zr at 2.16 to 2.34 Å, 5 O at 2.55 to 2.73 Å and 1 C at 2.57 Å. One C lies between the sites, with 2 O at 1.30 to 1.32 Å and 2 Zr at 2.38 to 2.65 Å. Those two atoms are 2.57 Å apart.", "No state of C_O–F_i(+5) was found, as each relaxation that ended had changed it into other defects or distorted the whole cell.", "C_O(+6) has a charge correction of 2.8 eV, so its energy is less sure.", "C_O(+6) fits a point charge poorly, so its correction may be off by 0.2 eV, by a rough estimate.", "C_O(+4) has more of the host's atoms off their sites than at -2, so its further carriers may be held by the rearranged host as much as by the defect.", "F_i(+1) is metastable: in r²SCAN the same atoms are 1.61 eV lower as another defect, which isn't counted and wasn't itself searched. There: One F lies on a 3-fold site of O, with 3 Zr at 2.17 to 2.27 Å and 5 O at 2.39 to 2.73 Å. One O lies 0.77 Å from a 3-fold site of O, with 1 O at 1.47 Å and 3 Zr at 2.17 to 2.36 Å. Those two atoms are 2.39 Å apart.", "F_i(+1) is metastable: in HSE06 the same atoms are 0.39 eV lower as another defect, which isn't counted and wasn't itself searched. There: One O lies between the sites, with 3 O at 2.06 to 2.31 Å, 3 Zr at 2.28 to 2.73 Å and 1 F at 2.39 Å. One F lies on a 3-fold site of O, with 3 Zr at 2.18 to 2.28 Å and 5 O at 2.39 to 2.70 Å. Those two atoms are 2.39 Å apart. Its largest moments, in μB, are 1.18 on O, 0.43 on O, 0.29 on O and 0.10 on O.", "F_i(0) has more of the host's atoms off their sites than at -1, so its further carriers may be held by the rearranged host as much as by the defect.", "In r²SCAN, at some Fermi levels, the atoms of F_i are lower as another defect of charge +1, which isn't counted. There: One F lies on a 3-fold site of O, with 3 Zr at 2.17 to 2.27 Å and 5 O at 2.39 to 2.73 Å. One O lies 0.77 Å from a 3-fold site of O, with 1 O at 1.47 Å and 3 Zr at 2.17 to 2.36 Å. Those two atoms are 2.39 Å apart.", "In HSE06 the host traps a hole by itself, 0.17 eV from the band's edge, so a further one that a defect holds no more than 0.05 eV deeper isn't counted."]}, "run_times": ["search of many r²SCAN relaxations, four at a time, in the small cell, 15 runs (72 to 73 atoms): 720 to 2,037 s each on 16 vCPUs (AMD EPYC).", "r²SCAN relaxation, in the main cell, 78 runs: 39 to 281 s each on 8 vCPUs (AMD EPYC, Intel Xeon).", "HSE06 band edges, in the primitive cell (12 atoms): 15 s on 32 vCPUs (AMD EPYC).", "r²SCAN band edges, in the primitive cell, 2 runs (12 atoms): 4 to 33 s each on 32 vCPUs (AMD EPYC).", "HSE06 relaxation, in the main cell, 32 runs: 6 to 19 s each on one H100.", "r²SCAN relaxation, in the large cell, 7 runs: 4 to 11 s each on one H100.", "PBE0 relaxation, in the main cell, 7 runs: 7 to 10 s each on one H100.", "PBE0 band edges, in the primitive cell (12 atoms): 13 s on 32 vCPUs (AMD EPYC)."]}